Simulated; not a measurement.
{"formula": "C30H32N2", "space_group": "P-1", "property": "band gap", "method": {"name": "HSE06, without phonons or spin–orbit coupling, but for the values that name the coupling", "program": "dft", "known_error": "In our tests on crystals of molecules or rare-gas atoms, HSE06's gap was 2 to 4.6 eV narrower than our G₀W₀'s and 3.8 narrower than one measured band gap, though 0.3 above one edge of absorption."}, "notes": ["HSE06's band edges were sought on its k-mesh, at points where the ground state's bands lie at or near their edges, and where its own levels pointed to a narrower gap. So a place that symmetry doesn't fix is usually taken from those bands, and is only rough.", "Coordinates of k are in the reciprocal axes of the conventional cell."], "structure": {"cell": {"a": 6.076, "b": 9.011, "c": 10.992, "alpha": 75.81, "beta": 83.87, "gamma": 76.91}, "sites": [["C", "2i", -0.0163, 0.3981, 0.2652], ["C", "2i", 0.1119, 0.6132, 0.309], ["C", "2i", 0.0969, 0.3387, 0.6314], ["C", "2i", 0.1521, 0.4824, 0.2573], ["C", "2i", 0.1449, 0.1988, 0.5737], ["C", "2i", 0.2254, 0.555, 0.6749], ["C", "2i", 0.2224, 0.113, 0.0605], ["C", "2i", 0.2479, 0.2538, 0.9793], ["C", "2i", 0.2651, 0.4239, 0.6241], ["C", "2i", 0.248, 0.9966, 0.7557], ["C", "2i", 0.3804, 0.0347, 0.1492], ["C", "2i", 0.4338, 0.3157, -0.0125], ["C", "2i", 0.4257, 0.9658, 0.5551], ["C", "2i", 0.4068, 0.7629, 0.924], ["C", "2i", 0.4313, 0.9045, 0.8427], ["H", "2i", -0.0109, 0.1533, 0.5782], ["H", "2i", 0.0173, 0.2963, 0.2249], ["H", "2i", 0.0785, 0.0635, 0.0538], ["H", "2i", 0.1242, 0.3151, 0.9101], ["H", "2i", 0.1434, 0.0871, 0.8004], ["H", "2i", 0.1352, 0.9205, 0.7455], ["H", "2i", 0.1931, 0.2364, 0.4744], ["H", "2i", 0.2439, 0.6788, 0.3024], ["H", "2i", 0.3137, 0.446, 0.2098], ["H", "2i", 0.357, 0.621, 0.6674], ["H", "2i", 0.261, 0.7141, 0.9186], ["H", "2i", 0.2928, 0.9241, 0.5195], ["H", "2i", 0.3621, 0.9243, 0.2121], ["H", "2i", 0.4277, 0.3864, 0.5775], ["H", "2i", 0.454, 0.4258, 0.925], ["H", "2i", 0.4729, 0.1362, 0.3845], ["N", "2i", 0.3295, 0.0767, 0.6332]], "relaxed_in": "r²SCAN+rVV10", "starting_structure": "a measured one from the Crystallography Open Database"}, "values": {"band_gap_eV": 4.73, "gap_type": "indirect", "valence_top_at": "Γ", "conduction_bottom_at": "near k = (0.34, 0.48, −0.02)", "least_direct_gap_eV": 4.77, "least_direct_gap_at": "near k = (0.27, 0.4, −0.04)", "band_gap_with_spin_orbit_eV": 4.73}, "ground_state": {"method": "r²SCAN+rVV10", "program": "dft", "energy_above_hull_meV_per_atom": 151, "band_gap_eV": 3.7, "magnetic_order": "none"}, "notes_on_the_results": {"notes": ["Spin–orbit coupling doesn't change the gap in r²SCAN on this structure, and so is taken not to change HSE06's.", "The remaining notes are on the crystal's structure and ground state.", "Its volume ends 7% smaller than in the measured structure from which it began. The calculation leaves out thermal and zero-point expansion."]}, "run_times": {"this_property": ["HSE06 single point with band energies (64 atoms, 12 k-points, bands at 8 k-points): 33 s on 16 vCPUs (AMD EPYC).", "r²SCAN single point, 2 runs (64 atoms): 9 s (24 k-points) and 17 s (72 k-points) on 16 vCPUs (AMD EPYC).", "r²SCAN single point with band energies, 4 runs (64 atoms, 24 k-points): from 12 s (bands at 15 k-points) to 21 s (bands at 53 k-points) on 16 vCPUs (AMD EPYC), summing to 60 s.", "r²SCAN+SOC single point with band energies (64 atoms, 24 k-points, with a search for the band edges over many further k-points): 23 s on 16 vCPUs (AMD EPYC).", "Together these used 38 vCPU-minutes.", "Of these, the runs added for a study of the band edges with spin–orbit coupling (methods run: r²SCAN, r²SCAN+SOC) used 29 vCPU-minutes.", "A calculation may also rest on runs that weren't added for it."]}}